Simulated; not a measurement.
{"material": "HfO2, as a (111) film at +2% biaxial strain", "wanted": "its permittivity, stiffness and piezoelectric constants", "series": ["Fluorite oxides, in a cell of 32 formula units, as a (111) film at +2% strain: the host changes", "HfO2, in a cell of 32 formula units, as a film at +2% strain: the film's plane changes", "HfO2, in a cell of 32 formula units, as a (111) film: the strain changes"], "method": "Plane-wave PAW DFT in our DFT code, at 0 K, in a neutral periodic cell of 32 formula units, Hf32O64, with a smooth cutoff centred at 570 eV (510 in HSE06). Structures were searched with the learned potential PET-MAD, and relaxed on the forces of r²SCAN+rVV10. The film is a bulk cell with no surfaces, whose plane is held at this strain from the same composition's stress-free polar phase (positive is tensile). It can stretch and shear out of that plane. The other phases are clamped to that plane, each in the lowest of the orientations that fit it best. One that wasn't found may last in an orientation that fits less well. Values in r²SCAN, PBEsol and LDA are each relaxed again in that functional, on its own lattice. Gaps are between the last filled and the first empty level on four k-points that include Γ, after a search for lower electronic states, and HSE06's are on the r²SCAN+rVV10 structures. Optical permittivities and Born charges are by perturbation theory, on k-points that our DFT code refines. The ions' harmonic response, the stiffness and the Berry phases are by finite differences on the k-point (¼, ¼, ¼).", "definitions": "Permittivities are relative and at fixed strain, stiffnesses are at fixed field, and piezoelectric constants are the proper ones. All are those of one domain, with no part from moving walls, hopping defects or a change of phase. Axes 1, 2 and 3 are x, y and z, which lie along or near each cell's a, b and c. In the polar phase a is the long axis, and c points along the polarisation as counted from the fluorite structure. The tetragonal phase has a cell like the fluorite's, and its fourfold axis is that of its largest shift, which is usually a. d33f is along the normal of the film, with the plane across it clamped. A mean is a third of the trace. Stiffnesses are the slopes of the stress in the strained state, and C13 is that of σ3. The effective polar frequency is that at which one vibration with all the Born charges' strength would give the ions' part of the permittivity. The shifts are means along axis 3, for a field or a strain along it, and linearity is tested only there. Coordinations are Hoppe's effective ones.", "known_errors": ["Mean errors of r²SCAN+rVV10 against measurements at room temperature, with marks that were set beforehand: monoclinic and polar fluorites' static permittivity, 17% on 4 values (mark 25%); bulk yttria-stabilised zirconia's static permittivity, 21% on 4 values (mark 20%) and 44% on 1 change with doping, which misses; doped tetragonal and cubic films' static permittivity, 41% on 6 values (mark 25%), which misses; yttria-stabilised zirconia's optical permittivity, 9% on 1 value (mark 10%).", "For HfO2 and its alloys alone, the sizes were off by these amounts: static permittivity −31 to +145% (8 values).", "For ZrO2 and its alloys alone, the sizes were off by these amounts: static permittivity −11 to +27% (6 values); optical permittivity +9% (1 value).", "Laboratories differ by up to about half on these permittivities. Stiffnesses, piezoelectric constants, strained films and uncompensated vacancies weren't checked against measurements.", "Against denser k-meshes, in one or two doped cells, the semilocal permittivities, stiffnesses and e33 moved by 0.2% at most, and the shears' e by under 2%, but the one k-point splits tetragonal HfO2's two equal principal values by up to 6%.", "In 16 polar cells VASP, along our DFT code's patterns of shifts, differed on average by 2.9% in the ions' part of ε33, 3.7% in e33 and 0.6% in C33.", "In 3 doped hafnias, the standard deviation between two or three quasi-random arrangements was 0 to 2% in the monoclinic phase's mean static permittivity, 1 to 5% in the polar one's, 18 to 39% in the tetragonal one's and 7 to 43% in e33.", "In 5 doped zirconias, the standard deviation between two or three quasi-random arrangements was 0 to 1% in the monoclinic phase's mean static permittivity, 1 to 10% in the polar one's, 2 to 7% in the tetragonal one's and 3 to 32% in e33."], "phases": {"polar orthorhombic (Pca2₁)": {"mean_static_permittivity": {"r²SCAN+rVV10": 23.1, "r²SCAN": 24.2, "PBEsol": 24.7, "LDA": 23.1}, "static_permittivity_normal_to_the_film": {"r²SCAN+rVV10": 21.5, "r²SCAN": 22.3, "PBEsol": 22.9, "LDA": 21.6}, "static_permittivity_11_22_33": {"r²SCAN+rVV10": [19.9, 25.4, 24.1], "r²SCAN": [20.3, 26.7, 25.4], "PBEsol": [21.2, 27.6, 25.2], "LDA": [20.3, 25.8, 23.2]}, "mean_optical_permittivity": {"r²SCAN+rVV10": 4.72, "r²SCAN": 4.69, "PBEsol": 5.13, "LDA": 5.15}, "e33_C_per_m2": {"r²SCAN+rVV10": -1.41, "r²SCAN": -1.45, "PBEsol": -1.36, "LDA": -1.36}, "e31_C_per_m2": {"r²SCAN+rVV10": -2.45, "r²SCAN": -3.01, "PBEsol": -2.4, "LDA": -1.86}, "e32_C_per_m2": {"r²SCAN+rVV10": -1.63, "r²SCAN": -1.75, "PBEsol": -1.6, "LDA": -1.46}, "e15_C_per_m2": {"r²SCAN+rVV10": -0.43, "r²SCAN": -0.54, "PBEsol": -0.42, "LDA": -0.3}, "e24_C_per_m2": {"r²SCAN+rVV10": 0.63, "r²SCAN": 0.59, "PBEsol": 0.68, "LDA": 0.73}, "d33f_pm_per_V": {"r²SCAN+rVV10": -1.06, "r²SCAN": -1.33, "PBEsol": -0.92, "LDA": -0.6}, "C11_C22_C33_GPa": {"r²SCAN+rVV10": [330, 400, 395], "r²SCAN": [287, 394, 392], "PBEsol": [317, 381, 378], "LDA": [370, 403, 395]}, "C23_C13_C12_GPa": {"r²SCAN+rVV10": [119, 86, 117], "r²SCAN": [116, 69, 100], "PBEsol": [116, 87, 114], "LDA": [127, 108, 138]}, "C44_C55_C66_GPa": {"r²SCAN+rVV10": [92, 79, 124], "r²SCAN": [90, 69, 117], "PBEsol": [85, 73, 117], "LDA": [90, 85, 128]}, "gap_eV": {"r²SCAN+rVV10": 4.91, "r²SCAN": 4.95, "PBEsol": 4.33, "LDA": 4.29, "HSE06": 6.08}, "lattice_constants_A": {"r²SCAN+rVV10": [5.281, 5.06, 5.076], "r²SCAN": [5.299, 5.071, 5.091], "PBEsol": [5.277, 5.059, 5.073], "LDA": [5.229, 5.018, 5.029]}, "what_explains_them_in_r²SCAN+rVV10": {"angles_deg": [91.4, 91.4, 91.3], "volume_per_cation_site_A3": 33.88, "density_g_per_cm3": 10.316, "by_element": {"Hf": {"coordination": 6.7, "bond_A": 2.142, "bader_charge_e": 2.74, "mean_born_charge_e": 5.2, "shift_against_O_pm_per_MV_per_cm": 0.79, "shift_against_O_pm_per_percent_of_strain": -1.04}, "O": {"coordination": 3.4, "bond_A": 2.141, "bader_charge_e": -1.37, "mean_born_charge_e": -2.6}}, "mean_stress_in_the_plane_GPa": 7.1, "anions'_mean_polar_shift_A": 0.267, "effective_polar_frequency_per_cm": 289, "ions'_part_of_the_permittivity_33": {"linear": 19.4, "between fields of ±1 MV/cm": 19.4}, "with_the_ions_clamped": {"e33_C_per_m2": 0.61, "C33_GPa": 437}, "ions'_part_of_e33_C_per_m2": {"linear": -2.02, "between strains of ±0.5%": -2.03}}}, "tetragonal (P4₂/nmc)": {"not_found": "It relaxed to a structure nearer to the polar phase. It ended 0.04 Å rms from the pure polar phase, with 0 atoms over 0.7 Å from its sites, and 6% of the way to the Pbcn phase."}, "monoclinic (P2₁/c)": {"orientation": "It has its long axis (when stress-free) at about 55° to the film's normal, its twofold axis at about 55° to the film's normal and the normal within its obtuse angle.", "mean_static_permittivity": {"r²SCAN+rVV10": 18.4, "r²SCAN": 18.7, "PBEsol": 19.3, "LDA": 18.5}, "static_permittivity_normal_to_the_film": {"r²SCAN+rVV10": 19.2, "r²SCAN": 19.6, "PBEsol": 20.1, "LDA": 19.2}, "static_permittivity's_principal_values": {"r²SCAN+rVV10": [15.3, 19.4, 20.3], "r²SCAN": [15.3, 20.0, 20.8], "PBEsol": [15.8, 20.6, 21.5], "LDA": [15.3, 19.6, 20.5]}, "mean_optical_permittivity": {"r²SCAN+rVV10": 4.72, "r²SCAN": 4.69, "PBEsol": 5.11, "LDA": 5.14}, "gap_eV": {"r²SCAN+rVV10": 4.78, "r²SCAN": 4.78, "PBEsol": 4.16, "LDA": 4.13, "HSE06": 5.91}, "lattice_constants_A": {"r²SCAN+rVV10": [5.094, 5.301, 4.931], "r²SCAN": [5.114, 5.31, 4.946], "PBEsol": [5.092, 5.303, 4.926], "LDA": [5.043, 5.263, 4.884]}, "what_explains_them_in_r²SCAN+rVV10": {"angles_deg": [90.3, 95.3, 90.7], "volume_per_cation_site_A3": 33.14, "density_g_per_cm3": 10.547, "by_element": {"Hf": {"coordination": 6.7, "bond_A": 2.124, "bader_charge_e": 2.72, "mean_born_charge_e": 5.16, "shift_against_O_pm_per_MV_per_cm": 0.53}, "O": {"coordination": 3.4, "bond_A": 2.122, "bader_charge_e": -1.36, "mean_born_charge_e": -2.58}}, "mean_stress_in_the_plane_GPa": -2.5, "effective_polar_frequency_per_cm": 340, "ions'_part_of_the_permittivity_33": {"linear": 14.7, "between fields of ±1 MV/cm": 14.7}}}}, "changes": {"from": "HfO2, as a (111) film at 0% biaxial strain", "the polar phase's static permittivity normal to the film": {"r²SCAN+rVV10": 0.5, "r²SCAN": 0.6, "PBEsol": 0.6, "LDA": 0.4, "methods_agree_on_the_sign": "yes"}, "the polar phase's e33, in C/m²": {"r²SCAN+rVV10": -0.01, "r²SCAN": -0.17, "PBEsol": -0.02, "LDA": 0.11, "methods_agree_on_the_sign": "no"}, "the polar phase's d33 with its plane clamped, in pm/V": {"r²SCAN+rVV10": 0.72, "r²SCAN": 0.65, "PBEsol": 0.82, "LDA": 0.85, "methods_agree_on_the_sign": "yes"}}, "r²SCAN+rVV10_structure_of_the_polar_phase": {"cell_A": [[10.561, -0.12, -0.137], [-0.11, 10.118, -0.137], [-0.11, -0.12, 10.151]], "fractional_positions": {"Hf": "0.9836 0.9900 0.0005; 0.9836 0.9900 0.5005; 0.0154 0.7579 0.7484; 0.0154 0.7579 0.2483; 0.9836 0.4900 0.0005; 0.9836 0.4900 0.5005; 0.0154 0.2579 0.7483; 0.0154 0.2579 0.2483; 0.7668 0.9938 0.7508; 0.7668 0.9938 0.2508; 0.7342 0.7581 0.0006; 0.7342 0.7581 0.5006; 0.7668 0.4938 0.7508; 0.7668 0.4938 0.2508; 0.7342 0.2581 0.0006; 0.7342 0.2581 0.5006; 0.4836 0.9900 0.0005; 0.4836 0.9900 0.5005; 0.5154 0.7579 0.7484; 0.5154 0.7579 0.2483; 0.4836 0.4900 0.0005; 0.4836 0.4900 0.5005; 0.5154 0.2579 0.7483; 0.5154 0.2579 0.2483; 0.2668 0.9938 0.7508; 0.2668 0.9938 0.2508; 0.2342 0.7581 0.0006; 0.2342 0.7581 0.5006; 0.2668 0.4938 0.7508; 0.2668 0.4938 0.2508; 0.2342 0.2581 0.0006; 0.2342 0.2581 0.5006", "O": "0.8625 0.8578 0.8748; 0.8852 0.8582 0.6256; 0.8625 0.8578 0.3748; 0.8852 0.8582 0.1256; 0.9339 0.5930 0.8240; 0.8181 0.5924 0.5725; 0.9339 0.5930 0.3240; 0.8181 0.5924 0.0725; 0.8625 0.3578 0.8748; 0.8852 0.3582 0.6256; 0.8625 0.3578 0.3748; 0.8852 0.3582 0.1256; 0.9339 0.0930 0.8240; 0.8181 0.0924 0.5725; 0.9339 0.0930 0.3240; 0.8181 0.0924 0.0725; 0.6137 0.8938 0.8759; 0.6348 0.8943 0.6250; 0.6137 0.8938 0.3759; 0.6348 0.8943 0.1250; 0.6825 0.6592 0.8207; 0.5687 0.6595 0.5717; 0.6825 0.6592 0.3207; 0.5687 0.6595 0.0717; 0.6137 0.3938 0.8759; 0.6348 0.3943 0.6250; 0.6137 0.3938 0.3759; 0.6348 0.3943 0.1250; 0.6825 0.1592 0.8207; 0.5687 0.1595 0.5717; 0.6825 0.1592 0.3207; 0.5687 0.1595 0.0717; 0.3625 0.8578 0.8748; 0.3852 0.8582 0.6256; 0.3625 0.8578 0.3748; 0.3852 0.8582 0.1256; 0.4339 0.5930 0.8240; 0.3181 0.5924 0.5725; 0.4339 0.5930 0.3240; 0.3181 0.5924 0.0725; 0.3625 0.3578 0.8748; 0.3852 0.3582 0.6256; 0.3625 0.3578 0.3748; 0.3852 0.3582 0.1256; 0.4339 0.0930 0.8240; 0.3181 0.0924 0.5725; 0.4339 0.0930 0.3240; 0.3181 0.0924 0.0725; 0.1137 0.8938 0.8759; 0.1348 0.8943 0.6250; 0.1137 0.8938 0.3759; 0.1348 0.8943 0.1250; 0.1825 0.6592 0.8207; 0.0687 0.6595 0.5717; 0.1825 0.6592 0.3207; 0.0687 0.6595 0.0717; 0.1137 0.3938 0.8759; 0.1348 0.3943 0.6250; 0.1137 0.3938 0.3759; 0.1348 0.3943 0.1250; 0.1825 0.1592 0.8207; 0.0687 0.1595 0.5717; 0.1825 0.1592 0.3207; 0.0687 0.1595 0.0717"}}, "run_times": ["one phase's search with PET-MAD, and its r²SCAN+rVV10 relaxations in our DFT code, 3 runs (96 atoms): 83 to 106 s each on 4 vCPUs (AMD EPYC).", "one phase's r²SCAN+rVV10 relaxations in our DFT code as a clamped film, with starts and steps from PET-MAD, 3 runs (96 atoms): 99 to 224 s each on 4 vCPUs (AMD EPYC).", "r²SCAN+rVV10 relaxations and responses to fields and strains, for 2 phases, in our DFT code (96 atoms): 4,229 s on 8 vCPUs (AMD EPYC).", "the phases relaxed again in r²SCAN, in our DFT code, with steps from PET-MAD (96 atoms): 195 s on 4 vCPUs (AMD EPYC).", "r²SCAN relaxations and responses to fields and strains, for 2 phases, in our DFT code (96 atoms): 2,890 s on 8 vCPUs (AMD EPYC).", "the phases relaxed again in PBEsol, in our DFT code, with steps from PET-MAD (96 atoms): 139 s on 4 vCPUs (AMD EPYC).", "PBEsol relaxations and responses to fields and strains, for 2 phases, in our DFT code (96 atoms): 1,686 s on 8 vCPUs (AMD EPYC).", "the phases relaxed again in LDA, in our DFT code, with steps from PET-MAD (96 atoms): 151 s on 4 vCPUs (AMD EPYC).", "LDA relaxations and responses to fields and strains, for 2 phases, in our DFT code (96 atoms): 1,541 s on 8 vCPUs (AMD EPYC).", "HSE06 single points in our DFT code, with a search for lower electronic states (96 atoms): 23 s on one H100."]}